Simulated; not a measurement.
{"fragment": "CH2CHC", "formula": "C3H3", "face": "Rh(100)", "about": "Part of a network of reactions for the thermal atomic layer deposition of Rh on itself. The slab was cut from the crystal at rev-vdW-DF2's lattice (a = 3.811 Å), and is 7.6 Å thick, with its lowest 60% of atoms held. In rev-vdW-DF2 its surface energy is 14% above that of the lowest face that was tried, (111). In rev-vdW-DF2's tests of this slab with Cl, CO and an adatom, a finer k-mesh than the energies' moved an energy of adsorption by up to 0.01 eV (0.6%), a wider cell (where the site was the same) by 0.007 eV (0.4%), and more held layers by 0.02 eV (1.1%), where the percentages are of those energies' mean size.", "method": "Plane-wave PAW DFT. rev-vdW-DF2 made the structures and vibrations, from starts that learned potentials proposed, and r²SCAN+rVV10, optB88-vdW and RPBE are single points on those structures. optB88-vdW is close kin to rev-vdW-DF2, so their agreement shows little, and RPBE has no dispersion, so it binds large fragments too weakly. A star marks what is adsorbed. Each fragment is alone in its cell on a clean face, where a film that grows is crowded and rough. Energies are electronic, with no zero-point energy unless they say so. The slab is Rh80, with its lowest 48 atoms held, in a cell of 1.16 nm² by 25 Å, with a dipole correction. Its k-mesh is 2×2 shifted for structures and 3×3 for energies, which are extrapolated from a Gaussian smearing of 0.2 eV. Each energy had a search for lower electronic states. rev-vdW-DF2's also tested for a magnet, and the other methods have spin only where it found one. Free molecules and solids were relaxed in rev-vdW-DF2 too, in cells and meshes of their own, and each method has one cutoff for them and the slab. Atoms count as bonded within 1.22 times the sum of their covalent radii plus 0.1 Å, and hollows of different stacking aren't told apart. Wavenumbers are with the slab held still, so by the reduced mass the stretch of a bond to one of its atoms is too low, by up to about half where that atom is much the lighter.", "search": "The learned potential PET-MAD relaxed 112 starts, which were made by docking it at random sites. It then tried 64 changes to the lowest. Another learned potential relaxed 144 more starts. DFT relaxed 4 of the proposed structures.", "known_errors": ["Against 9 binding energies of H, O and small molecules on Ru, Rh and Ir, derived from measurements, the mean absolute error was 0.33 eV (29% of the mean size) in rev-vdW-DF2, 0.49 (43%) in r²SCAN+rVV10, 0.33 (29%) in optB88-vdW and 0.29 (25%) in RPBE. In rev-vdW-DF2, all of them were too strong. RPBE's error is mostly that of NH₃ and two alkanes, which it binds too weakly or not at all. In rev-vdW-DF2, 7 differences between them of over 0.2 eV (0.61 on average) were 25% off, and 100% had the right sign. So rev-vdW-DF2 missed our pass mark (0.2 eV and 25%, with differences under 50% off and 85% right in sign). Trends between faces are barely tested. No measured case had a halogen, a precursor or a large ligand, or was on Mo or a compound.", "A random 75 early fragments were searched again, about three times as hard and from another seed. In rev-vdW-DF2 that found a state over 0.1 eV lower (3% of a mean formation energy) in 6 of them, by at most 0.8 eV. The larger ones among them had had about 50 to 65 starts on PET-MAD, where later ones have 112."], "first_starts_that_became_something_else_on_PET-MAD": {"CHCHC* + H*": 4, "cyclo[CCH2CH]*": 1}, "formation_energy_eV": {"reaction": "3 CH4(g) → CH2CHC* + 4.5 H2(g)", "rev-vdW-DF2": 2.3, "r²SCAN+rVV10": 2.46, "optB88-vdW": 2.39, "RPBE": 3.41, "range": "1.11 eV, 42% of their mean size (0.16 eV without RPBE)", "signs": "agree"}, "in_rev-vdW-DF2": {"bonded": "C to 4 Rh; C to 1 Rh (×2)", "bonds_to_the_slab_Å": {"C1–Rh(s)": [2.02, 2.03, 2.23, 2.27], "C2–Rh(s)": [2.21], "C4–Rh(s)": [2.17]}, "own_bonds_Å": {"C1–C2": 1.43, "C2–H3": 1.1, "C2–C4": 1.43, "C4–H5": 1.09, "C4–H6": 1.09}, "bader_charge_e": -0.38, "bader_charges_e": {"C1": -0.4, "C2": -0.06, "H3": 0.06, "C4": -0.1, "H5": 0.05, "H6": 0.06}, "work_function_eV": {"clean": 5.37, "with_it": 4.97}, "d_band_centre_of_the_bonded_atoms_when_clean_eV": -1.69, "largest_move_of_a_slab_atom_Å": 0.22, "wavenumbers_cm-1": "89 207 212 309 376 406 543 701 831 911 965 1128 1166 1328 1419 2984 3016 3107", "poses_and_their_eV_above_it_on_the_structures_mesh": [["C to 4 Rh; C to 1 Rh (×2)", 0.0], ["C to 4 Rh", 0.36]], "structure_Å": "C1 0.00 0.00 1.01; C2 -0.33 0.94 2.05; H3 0.45 1.54 2.52; C4 -1.71 1.21 2.32; H5 -1.95 2.08 2.94; H6 -2.42 0.39 2.36; Rh(s) -1.38 1.56 0.20; Rh(s) -1.32 -1.20 0.05; Rh(s) 1.38 1.51 0.02; Rh(s) 1.36 -1.17 0.09"}, "run_times": ["a search for a fragment's poses with the learned potential PET-MAD (86 atoms): 679 s on 16 vCPUs (Intel Xeon).", "relaxations with a learned potential, and not DFT (86 atoms): 21 s on one shared H100.", "rev-vdW-DF2 relaxation of a slab, 5 runs (80 to 86 atoms): 67 to 620 s each on 16 vCPUs (AMD EPYC, Intel Xeon).", "rev-vdW-DF2 single point on a slab, with a search for lower electronic states, 3 runs (80 to 86 atoms): 36 to 509 s each on 16 vCPUs (AMD EPYC).", "r²SCAN+rVV10 single point on a slab, with a search for lower electronic states, 2 runs (80 to 86 atoms): 157 to 229 s each on 16 vCPUs (AMD EPYC).", "optB88-vdW single point on a slab, with a search for lower electronic states, 2 runs (80 to 86 atoms): 81 to 129 s each on 16 vCPUs (AMD EPYC, Intel Xeon).", "RPBE single point on a slab, with a search for lower electronic states, 2 runs (80 to 86 atoms): 123 to 153 s each on 16 vCPUs (Intel Xeon).", "rev-vdW-DF2 force constants of an adsorbate by finite differences in the DFT code (86 atoms): 1,045 s on 16 vCPUs (Intel Xeon)."]}